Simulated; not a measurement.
{"formula": "PrBi2O4Br", "space_group": "P4/mmm", "property": "elastic stiffness", "method": {"name": "r²SCAN, from the stresses under strains of about 1% with the atoms relaxed, at 0 K", "program": "our DFT code", "known_error": "In our tests of r²SCAN on semiconductors and insulators without moments, the bulk modulus was typically 6% from the measured one (167 crystals), and the shear modulus 4%, mostly too high (57)."}, "notes": ["The constants are the independent ones, in Voigt's notation, with x along a and y in the plane of a and b.", "The first three moduli are a polycrystal's, as Hill's means of Reuss's and Voigt's bounds, and they give the sound speeds and the Debye temperature. The hydrostatic bulk modulus is a single crystal's, in the limit of zero pressure. The minimum conductivity is Cahill's estimate of what vibrations alone would carry in the same solid fully disordered, at high temperature, and isn't the crystal's.", "An elastically stable crystal can still have unstable vibrations.", "With 4f held in the core, any softening from those electrons' order or their response to a strain is left out. In our tests on 19 such crystals of trivalent lanthanides, eight of them elements, the bulk modulus was typically 4% from the measured one.", "The values leave out spin–orbit coupling.", "The remaining notes are on the crystal's structure and ground state.", "Pr is calculated as trivalent, with its 4f electrons held in the core, so their moment and levels are left out. Its PAW file is pslibrary's, regenerated with an added f projector that was set by agreement with VASP.", "Pr's filled 4f level can really lie above the anions' bands, and narrow the gap greatly.", "The gap in r²SCAN is typically 20 to 30% too narrow, by our tests.", "With spin–orbit coupling a gap in r²SCAN is usually too narrow, so it needn't be nearer the real one than the gap without.", "The ground state's values with spin–orbit coupling are our DFT code's without it, plus the changes that VASP finds in r²SCAN, since our DFT code can't add it with our PAW files that hold 4f electrons in the core."], "caution": "The crystal's structure or ground state is in some doubt; see the notes after the results.", "values": {"bulk_modulus_GPa": 69.1, "shear_modulus_GPa": 36.1, "young_modulus_GPa": 92.1, "poisson_ratio": 0.28, "elastically_stable": true, "elastic_constants_GPa": {"C11": 162, "C12": 79.4, "C13": 30.8, "C33": 79.1, "C44": 20.9, "C66": 75.1}, "density_g_per_cm3": 7.94, "hydrostatic_bulk_modulus_GPa": 62.2, "bulk_modulus_bounds_GPa": [62.2, 76.0], "shear_modulus_bounds_GPa": [31.3, 40.8], "universal_anisotropy_index": 1.7, "bulk_over_shear_modulus": 1.92, "young_moduli_along_x_y_z_GPa": [119, 119, 71.2], "linear_compressibilities_along_x_y_z_per_TPa": [2.81, 2.81, 10.5], "longitudinal_sound_speed_km_per_s": 3.84, "transverse_sound_speed_km_per_s": 2.13, "mean_sound_speed_km_per_s": 2.37, "debye_temperature_K": 268, "minimum_lattice_thermal_conductivity_W_per_m_K": 0.65}, "structure": {"cell": {"a": 3.96, "c": 9.371}, "sites": [["Pr", "1a", 0, 0, 0], ["Bi", "2h", 0.5, 0.5, 0.2731], ["O", "4i", 0, 0.5, 0.1592], ["Br", "1b", 0, 0, 0.5]], "relaxed_in": "r²SCAN", "starting_structure": "a measured one from the Crystallography Open Database"}, "ground_state": {"method": "r²SCAN", "program": "our DFT code", "energy_above_hull_meV_per_atom": 0, "magnetic_order_without_4f_moments": "none"}, "notes_on_the_results": {"notes": ["The remaining notes are on the crystal's structure and ground state.", "The ground state's band edges weren't searched for again with spin–orbit coupling, so its gap with that may be too wide."]}, "run_times": {"this_property": ["Our DFT code, r²SCAN relaxation in a fixed cell for the elastic constants, 2 runs (8 atoms, 128 k-points, 5 steps): 11 to 13 s each on 16 vCPUs (AMD EPYC).", "Our DFT code, r²SCAN relaxation in a fixed cell for the elastic constants, 3 runs (8 atoms, 128 k-points): from 7 s (1 step) to 23 s (4 steps) on 4 vCPUs (AMD EPYC), summing to 49 s.", "Together these used 9.7 vCPU-minutes."]}}